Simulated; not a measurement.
{"formula": "TaRhGe", "space_group": "P-6m2", "property": "Bader charges", "method": {"name": "r²SCAN, with Bader's analysis of the density", "program": "our DFT code", "known_error": "In our tests on over 100 crystals, our DFT code's and VASP's mean charges of an element differed by 0.01 e in the median, and by about 0.3 e at most, in perchlorates, where our DFT code's match a calculation with all the electrons."}, "notes": ["A Bader charge is not an oxidation state: in a salt it's usually smaller, and in an alloy it also counts how the atoms share the space.", "Our own script averages the atoms' charges, and gives any maximum of the density on a bond between two like atoms of a non-metal or metalloid to those atoms.", "Electrons between the atoms, as in an electride, count as an atom's unless the density has a maximum there.", "The values leave out spin–orbit coupling."], "caution": "The crystal's structure or ground state is in some doubt; see the notes after the results.", "values": {"mean_charges_e": {"Ta": 1.23, "Rh": -0.91, "Ge": -0.32}, "mean_basin_volumes_Å3": {"Ta": 13.8, "Rh": 16.8, "Ge": 14.9}}, "structure": {"cell": {"a": 4.286, "c": 2.861}, "sites": [["Ta", "1a", 0, 0, 0], ["Rh", "1d", "1/3", "2/3", 0.5], ["Ge", "1f", "2/3", "1/3", 0.5]], "relaxed_in": "r²SCAN", "starting_structure": "a calculated one from the Alexandria database"}, "ground_state": {"method": "r²SCAN", "program": "our DFT code", "energy_above_hull_meV_per_atom": 86, "magnetic_order": "none"}, "notes_on_the_results": {"notes": ["The remaining notes are on the crystal's structure and ground state.", "The crystal lies 86 meV per atom above another structure of this formula, one built by analogy with a form of TaRhSn, in space group F-43m.", "Another structure of this formula, one from the Materials Project in space group Pnma, lies 59 meV per atom below the crystal."]}, "run_times": {"this_property": ["Our DFT code, r²SCAN single point with Bader charges (3 atoms, 5,888 k-points): 28 s on 4 vCPUs (Intel Xeon)."]}}